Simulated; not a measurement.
{"formula": "ScHfGa2", "space_group": "P4/mmm", "property": "Bader charges", "method": {"name": "r²SCAN, with Bader's analysis of the density", "program": "our DFT code", "known_error": "In our tests on over 100 crystals, our DFT code's and VASP's mean charges of an element differed by 0.01 e in the median, and by about 0.3 e at most, in perchlorates, where our DFT code's match a calculation with all the electrons."}, "notes": ["A Bader charge is not an oxidation state: in a salt it's usually smaller, and in an alloy it also counts how the atoms share the space.", "Our own script averages the atoms' charges, and gives any maximum of the density on a bond between two like atoms of a non-metal or metalloid to those atoms.", "Electrons between the atoms, as in an electride, count as an atom's unless the density has a maximum there.", "The values leave out spin–orbit coupling.", "The remaining notes are on the crystal's structure and ground state.", "r²SCAN can give a metal moments that are too large, or that the real one lacks, and can choose the wrong order."], "caution": "The crystal's structure or ground state is in some doubt; see the notes after the results.", "values": {"mean_charges_e": {"Sc": 1.3, "Hf": 0.96, "Ga": -1.13}, "mean_basin_volumes_Å3": {"Sc": 12.4, "Hf": 16.5, "Ga": 22.1}}, "structure": {"cell": {"a": 3.015, "c": 8.044}, "sites": [["Sc", "1a", 0, 0, 0], ["Hf", "1b", 0, 0, 0.5], ["Ga", "2h", 0.5, 0.5, 0.2515]], "relaxed_in": "r²SCAN", "starting_structure": "a calculated one from the Alexandria database"}, "ground_state": {"method": "r²SCAN", "program": "our DFT code", "energy_above_hull_meV_per_atom": 108, "magnetic_order": "ferromagnetic", "kind_of_order_is_decided_in_this_method": false}, "notes_on_the_results": {"notes": ["The remaining notes are on the crystal's structure and ground state.", "The magnetic order is undecided, since the lowest states are too close to rank with confidence."]}, "run_times": {"this_property": ["Our DFT code, r²SCAN single point with Bader charges (4 atoms, 3,072 k-points, spin-polarised): 2.0 min on 4 vCPUs (Intel Xeon)."]}}